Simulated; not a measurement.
{"formula": "Rh2AuAl3", "space_group": "P4/mmm", "property": "plasma frequency and Fermi velocity", "method": {"name": "r²SCAN", "program": "The DFT code and BoltzTraP2 26.3.1", "known_error": "In our tests on 28 metals, its plasma frequencies missed the measured ones by 13% in the median and were mostly too high, most of all in the magnets Fe and FeSn, at 1.7 and 2.6 times the measured."}, "notes": ["BoltzTraP2 interpolated the bands from 576 irreducible k-points. The sums over the Fermi surface are at 300 K, without spin–orbit coupling. The plasma frequency is Drude's, unscreened. All electrons are taken to have one mean free path λ, which isn't calculated. Correlations that make electrons heavier are left out."], "structure": {"cell": {"a": 2.979, "c": 9.57}, "sites": [["Rh", "2g", 0, 0, 0.3407], ["Au", "1a", 0, 0, 0], ["Al", "1d", 0.5, 0.5, 0.5], ["Al", "2h", 0.5, 0.5, 0.187]], "relaxed_in": "r²SCAN", "starting_structure": "a calculated one from the Alexandria database"}, "values": {"plasma_frequency_eV": 5.62, "rms_fermi_velocity_1e5_m_per_s": 8.1, "resistivity_times_mean_free_path_1e-16_ohm_m2": 13.6, "lowest_plasma_frequency_eV": 5.44, "highest_plasma_frequency_eV": 5.95, "resistivity_times_mean_free_path_along_best_axis_1e-16_ohm_m2": 12.4, "resistivity_times_mean_free_path_along_worst_axis_1e-16_ohm_m2": 14.3}, "ground_state": {"method": "r²SCAN", "program": "dft", "energy_above_hull_meV_per_atom": 55, "magnetic_order": "none"}, "notes_on_the_results": {"notes": ["The plasma frequency is 5.44 eV in the ab plane and 5.95 along c, with a root mean square of 5.62. On their own k-mesh, these sums have 0.26 states per eV and atom at the Fermi level.", "The resistivity times λ is 14.3 × 10⁻¹⁶ Ω m² in the ab plane and 12.4 along c, with a harmonic mean of 13.6."]}, "run_times": {"this_property": ["r²SCAN single point with band energies, 4 runs (6 atoms, 512 k-points): from 10 s (bands at 98 k-points) to 17 s (bands at 320 k-points) on 4 vCPUs (Intel Xeon), summing to 58 s.", "r²SCAN single point with band energies (6 atoms, 512 k-points, bands at 576 k-points): 7 s on 16 vCPUs (Intel Xeon).", "BoltzTraP2, band interpolation and Boltzmann transport, 3 runs (6 atoms, 6 bands): from 8 s (98 irreducible k-points) to 12 s (576 irreducible k-points) on 4 vCPUs (AMD EPYC), summing to 28 s.", "Together these used 7.6 vCPU-minutes."]}}